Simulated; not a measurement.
{"film": "amorphous Si₄O₅N₂", "guest": "Fe", "charge": "+1", "method": "Plane-wave PAW DFT in our DFT code, at Γ, in fixed periodic cells with one added atom of the guest. Many starts were proposed by a learned potential, and r²SCAN found every structure here, with a cutoff of 330 eV, coarse grids and a held total spin. Energies are single points at those structures, with a free spin and the program's search for lower electronic states, in r²SCAN, r²SCAN+rVV10 and PBEsol at 570 eV, and in HSE06 and DD-PBE0 at 510 eV. (The cutoffs are smooth, and the program's warnings quote their upper ends, 10% higher.) Another method may prefer another site, spin or path than r²SCAN's. DD-PBE0 is PBE0 with 1/ε∞ of exact exchange, here 0.39. A full shell with a wide gap was tested for a magnetic state only in r²SCAN. There is no spin–orbit coupling, and no thermal or zero-point term. A cell's highest filled and lowest empty Kohn–Sham levels are given where they lie at the guest, shifted for its images, which can put them outside the gap.", "cells": "The film is modelled by 6 periodic cells, with no surface, which were chosen from 32 for a low energy, a wide gap and few dangling bonds. First learned NEP potentials quenched them from the melt at a median rate of about 4 K/ps and a chosen density, with springs against gas molecules, and the learned PET-MAD-S 1.6 annealed those. r²SCAN, in an earlier build of our DFT code, then aged each by keeping whichever of over 100 local disturbances lowered it, and r²SCAN+rVV10 relaxed it to zero stress. This record uses 2 of them.", "check_against_measurements": "This film and charge haven't been checked. In the method's main check, which it missed, singly charged ions' barriers in SiO₂ and As₂Se₃ were about a quarter too low. Six looser comparisons were from 56% too low to 31% too high, and four disputed or doubtful measurements were missed by factors of 2 to 9.", "known_errors": "Cells' barriers scatter by a median 21% of their mean. A missed chain leaves a barrier too high, and a missed site too low. Searched twice as hard from another seed, 11 barriers under 2.8 eV moved by a mean of 7% (37% at worst). Higher ones are usually too high: 11 moved by a mean of 12% (39% at worst), mostly downwards. The RPA, at r²SCAN's structures, differed from 113 full shells' barriers by a mean of 4%, and VASP's r²SCAN from 14 barriers by 1%. In cells four times as large, 9 barriers at charge +1 moved by a mean of 1.4%, and 3 other saddles weren't found again. Real films have rarer and deeper traps, and other defects, than a few small cells do.", "film_alone": {"atoms_in_a_cell": {"N": 20, "O": 50, "Si": 40}, "density_g_per_cm3": 2.5, "r²SCAN_permittivity_at_Γ_as_a_median_of_three_cells": {"static": 4.71, "optical": 2.55}, "gap_at_Γ_eV": {"r²SCAN": 4.7, "r²SCAN+rVV10": 4.6, "PBEsol": 4.09, "HSE06": 5.65, "DD-PBE0": 7.7}}, "definitions": "A cell's barrier is the highest top on the lowest chain of hops found that takes the guest from its lowest site to a site at least 10 Å away, and counts from the lowest site. The search, in r²SCAN, pulled the guest from the low sites in many directions, ran elastic bands between some of them, converged the saddles that mattered, and relaxed to both sides of each. The other methods were run only at the first site and r²SCAN's one or two highest tops, so they can miss their own highest. It's that atom's own barrier, with no field and no other defect. The charge is the whole cell's, and the barrier has no correction for its images. The film's strain energy is that of its atoms as they stand, with the guest taken away, over the untouched film. Its lasting change compares the last site with the first, each emptied and relaxed. Two of the film's atoms count as bonded up to 0.33 Å over their covalent radii's sum, unless both are Si, Ge, B or P and they share two or more N, O or C neighbours. A bond is listed as broken or made only if their distance also changes by over 0.5 Å, and a metal's contacts with metals, Si or Ge aren't listed.", "this_charge's_mean_energy_over_the_stablest_at_mid-gap_eV": {"r²SCAN": 0.0, "HSE06": 0.0}, "mean_barrier_eV": {"r²SCAN": 2.05, "r²SCAN+rVV10": 2.03, "PBEsol": 2.17, "HSE06": 1.94, "DD-PBE0": 1.89}, "methods_spread_percent_of_r²SCAN's": 14, "methods_agree_on_the_cells'_order": true, "rates": {"about": "log₁₀ of the rate a second of such a move, from each method's mean barrier, with an assumed prefactor of 10¹³ a second, no field, and the film and the charge unchanged. An error of 0.2 eV is 1.5 powers of ten at 400 °C.", "100 °C": {"r²SCAN": -14.7, "r²SCAN+rVV10": -14.4, "PBEsol": -16.3, "HSE06": -13.2, "DD-PBE0": -12.5, "r²SCAN's_slowest_and_fastest_cells": [-21.4, -8.1]}, "400 °C": {"r²SCAN": -2.3, "r²SCAN+rVV10": -2.2, "PBEsol": -3.2, "HSE06": -1.5, "DD-PBE0": -1.2, "r²SCAN's_slowest_and_fastest_cells": [-6.1, 1.3]}}, "by_cell": {"cell 1": {"search": "196 pulls and 11 bands met 58 sites and 12 converged saddles, in 5,498 force calls, of which the last 3,652 gained little or nothing.", "barrier_eV": {"r²SCAN": 1.56, "r²SCAN+rVV10": 1.54, "PBEsol": 1.77, "HSE06": 1.48, "DD-PBE0": 1.37}, "r²SCAN": {"lowest_site": {"film's_bonds_changed": "none", "neighbours_Å": "N 1.91, N 2.01", "guest's_Bader_charge_e": 0.8, "cell's_moment_μB": 3.0, "guest's_Hirshfeld_moment_μB": 2.95, "highest_filled_level": {"over_the_film's_valence_edge_eV": 1.02, "share_on_the_guest": 0.79}, "lowest_empty_level": {"over_the_film's_valence_edge_eV": 3.24, "share_on_the_guest": 0.84}, "film's_strain_energy_eV": 0.63, "atoms_within_3.6_Å_of_the_guest_xyz": "N -0.98 -0.33 1.60; N 0.26 -0.57 -1.91; Si -1.80 -1.68 0.72; Si -0.46 0.82 -2.78; Si -0.58 -2.15 -2.07; N -1.81 -2.28 -0.89; N -0.90 2.29 -1.94; Si 1.79 -1.53 -2.13; O 2.96 -0.90 -1.20; Si -0.50 -0.27 3.29; Si -2.63 0.03 2.24; O 0.23 1.15 3.27; O -2.41 2.59 0.18; O -3.27 -0.96 1.10"}, "highest_top": {"distance_from_the_lowest_site_Å": 7.4, "film's_bonds_changed_since_then": "none", "neighbours_Å": "O 2.19, O 2.53", "guest's_Bader_charge_e": 0.86, "cell's_moment_μB": 3.0, "guest's_Hirshfeld_moment_μB": 2.92, "highest_filled_level": {"over_the_film's_valence_edge_eV": 2.19, "share_on_the_guest": 0.92}, "lowest_empty_level": {"over_the_film's_valence_edge_eV": 3.36, "share_on_the_guest": 0.43}, "film's_strain_energy_eV": 0.46, "atoms_within_3.6_Å_of_the_guest_xyz": "O -1.14 -1.85 0.24; O -0.97 1.10 -2.06; O 1.41 -1.19 1.89; O 1.54 1.41 -1.63; O 2.25 -0.95 -1.18; Si 0.14 2.23 -1.77; N 0.04 2.88 -0.18; O -2.36 1.78 0.16; Si 1.95 0.06 -2.38; Si -0.34 -3.14 -0.41; O 0.72 -0.60 -3.16; Si -1.39 2.90 0.79; Si -2.46 -1.90 1.23; O 1.06 -3.24 0.39; O -0.28 -2.79 -1.97; O -3.40 -0.79 0.58; Si 0.95 -0.58 3.37; N -0.50 0.34 3.54"}, "hops": [{"top_eV": 1.43, "neighbours_at_the_top_Å": "O 2.05, O 2.17, O 2.22, O 2.34, Si 2.48, N 2.50", "next_site_eV": 1.22, "neighbours_there_Å": "O 2.03, O 2.13, O 2.15, O 2.31", "guest_moves_Å": 6.1, "film's_largest_move_Å": 0.1, "lesser_sites_passed": 4}, {"top_eV": 1.56, "neighbours_at_the_top_Å": "O 2.19, O 2.53", "next_site_eV": 1.16, "neighbours_there_Å": "O 2.04, O 2.12, O 2.18", "guest_moves_Å": 3.2, "film's_largest_move_Å": 0.4, "lesser_sites_passed": 1}, {"top_eV": 1.44, "neighbours_at_the_top_Å": "O 2.04, O 2.13", "next_site_eV": 0.99, "neighbours_there_Å": "O 2.08, O 2.19, O 2.29", "guest_moves_Å": 3.0, "film's_largest_move_Å": 0.3}], "film's_bonds_changed_at_the_end": "none", "lasting_change_in_the_film_eV": 0.0}}, "cell 2": {"search": "232 pulls and 14 bands met 86 sites and 21 converged saddles, in 8,036 force calls, of which the last 4,135 gained little or nothing.", "barrier_eV": {"r²SCAN": 2.55, "r²SCAN+rVV10": 2.51, "PBEsol": 2.58, "HSE06": 2.4, "DD-PBE0": 2.41}, "r²SCAN": {"lowest_site": {"film's_bonds_changed": {"broken": {"Si–N": 3, "Si–O": 1}, "made": {"Si–N": 1, "Si–O": 2}}, "neighbours_Å": "N 1.84, N 1.99, Si 2.38", "guest's_Bader_charge_e": 0.95, "cell's_moment_μB": 3.0, "guest's_Hirshfeld_moment_μB": 3.0, "highest_filled_level": {"over_the_film's_valence_edge_eV": 0.03, "share_on_the_guest": 0.89}, "lowest_empty_level": {"over_the_film's_valence_edge_eV": 2.03, "share_on_the_guest": 0.82}, "film's_strain_energy_eV": 3.34, "atoms_within_3.6_Å_of_the_guest_xyz": "N 1.28 -1.33 0.04; N -1.72 0.99 -0.09; Si 1.50 1.10 1.48; O 0.25 1.19 2.51; Si -2.37 1.04 -1.66; Si 2.16 -1.80 -1.40; O 1.30 0.83 -2.83; N 0.32 2.89 -1.48; Si -2.87 1.38 1.14; O 2.60 0.22 2.28; O -1.34 1.44 -2.85; O -1.17 -1.62 -2.87; Si 2.07 -2.70 0.86; N 2.18 2.63 0.98; Si 0.20 2.03 -2.93"}, "highest_top": {"distance_from_the_lowest_site_Å": 10.7, "film's_bonds_changed_since_then": {"made": {"Si–N": 1}}, "neighbours_Å": "O 2.13, O 2.21, O 2.37, O 2.48, Si 2.57", "guest's_Bader_charge_e": 0.88, "cell's_moment_μB": 3.0, "guest's_Hirshfeld_moment_μB": 2.92, "highest_filled_level": {"over_the_film's_valence_edge_eV": 1.7, "share_on_the_guest": 0.86}, "film's_strain_energy_eV": 0.66, "atoms_within_3.6_Å_of_the_guest_xyz": "O 1.65 -0.21 -1.34; O -0.18 -1.36 1.73; O -0.55 1.90 -1.30; O -2.15 1.07 0.61; Si -1.13 2.30 0.20; N -0.02 2.32 1.48; O 1.65 -2.32 0.19; N -2.49 -1.27 -0.65; Si -2.98 -0.36 0.70; Si 0.44 -2.83 1.15; O -0.24 -2.40 -2.03; Si 2.42 -1.71 -1.10; Si -1.52 -2.74 -1.04; Si 1.89 0.84 -2.65; Si -1.36 -1.20 2.91; Si 1.56 2.18 2.26; O -2.68 -1.28 2.00"}, "hops": [{"top_eV": 1.17, "neighbours_at_the_top_Å": "N 1.91, N 2.02, O 2.15, Si 2.36", "next_site_eV": 0.77, "neighbours_there_Å": "N 2.01, N 2.05, N 2.26, Si 2.32, O 2.54", "guest_moves_Å": 2.0, "film's_largest_move_Å": 1.1, "lesser_sites_passed": 1}, {"top_eV": 2.21, "neighbours_at_the_top_Å": "N 2.15, O 2.19, O 2.53", "next_site_eV": 1.98, "neighbours_there_Å": "N 2.11, O 2.27, O 2.30, O 2.31, O 2.56", "guest_moves_Å": 3.6, "film's_largest_move_Å": 0.7}, {"top_eV": 2.22, "top_is": "the highest point of a pull or a band, as no saddle converged", "neighbours_at_the_top_Å": "O 2.02, O 2.03, O 2.27", "next_site_eV": 1.62, "neighbours_there_Å": "N 1.95, O 2.10, O 2.24", "guest_moves_Å": 5.2, "film's_largest_move_Å": 0.4, "lesser_sites_passed": 2}, {"top_eV": 2.55, "neighbours_at_the_top_Å": "O 2.13, O 2.21, O 2.37, O 2.48, Si 2.57", "next_site_eV": 1.89, "neighbours_there_Å": "N 2.12, O 2.19, O 2.22, O 2.23, Si 2.52", "guest_moves_Å": 3.9, "film's_largest_move_Å": 0.2, "lesser_sites_passed": 1}], "film's_bonds_changed_at_the_end": {"made": {"Si–N": 1}}, "lasting_change_in_the_film_eV": 0.0}}}, "run_times": ["further relaxations at one charge, in r²SCAN at the searches' cutoff, in our DFT code, 2 runs (111 atoms): 185 to 283 s each on one H100.", "a stretch of the search for hops, in r²SCAN at the searches' cutoff, in our DFT code, 2 runs (111 atoms): 2,581 to 3,209 s each on one H100.", "single points in r²SCAN, with the search for lower states, in our DFT code, 6 runs (110 to 111 atoms): 132 to 879 s each on 8 vCPUs (AMD EPYC 9755).", "single points in r²SCAN, then r²SCAN+rVV10, then PBEsol, with the search for lower states, in our DFT code, 5 runs (111 atoms): 242 to 368 s each on 8 vCPUs (AMD EPYC 9755).", "single points in HSE06, then DD-PBE0, with the search for lower states, in our DFT code, 5 runs (111 atoms): 43 to 78 s each on one H100.", "relaxations of the film with the guest taken out, in r²SCAN at the searches' cutoff, in our DFT code, 2 runs (110 atoms): 107 to 148 s each on 4 vCPUs (AMD EPYC 9755).", "bands that could complete a lower chain, in r²SCAN at the searches' cutoff, in our DFT code (111 atoms): 135 s on one H100."]}